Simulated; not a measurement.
{"formula": "ScZr2Ni4Si4", "space_group": "Immm", "property": "surface energy and work function", "of": {"face": "(1 0 0)", "termination": "ScZr2Ni4Si4, with ScZr2Ni4Si4 at 1.93 Å beneath it as cut"}, "method": {"name": "r²SCAN on a slab", "program": "dft", "known_error": "In our r²SCAN tests, work functions were 0.2 eV too low on average and up to 0.7 (37 faces of 16 crystals), and five elements' mean surface energies within 21% of measurement; compounds' are untested."}, "notes": ["The slab has no spin, so any moment that Ni would take up at the face is left out.", "The surface stress is rough: in our test on one face of a metal, it went from 0.8 to 1.9 N/m with the mesh and the thickness.", "The cut breaks 14.8 Zr–Si (2.79 to 2.80 Å), 9.9 Ni–Si (2.36 Å), 9.9 Sc–Ni (3.22 Å), 9.9 Zr–Ni (2.80 Å), 4.9 Ni–Ni (2.76 Å) and 4.9 Sc–Si (2.75 Å) bonds per nm², for the two new faces together.", "The slab is bare and stoichiometric. A learned potential (PET-OMat) chose its cut and starting positions, from which r²SCAN relaxed it. A reconstruction may have been missed, and no other thickness was tried."], "structure": {"cell": {"a": 3.857, "b": 6.379, "c": 12.7}, "sites": [["Sc", "2a", 0, 0, 0], ["Zr", "4j", 0.5, 0, 0.3733], ["Ni", "8l", 0, 0.301, 0.3232], ["Si", "4h", 0, 0.193, 0.5], ["Si", "4i", 0, 0, 0.2146]], "relaxed_in": "r²SCAN", "starting_structure": "a calculated one from the Open Quantum Materials Database", "slab": {"atoms": 66, "thickness_A": 11.6, "surface_cell": {"a": 6.38, "b": 12.7, "gamma": 90.0}}}, "values": {"surface_energy_J_per_m2": 2.37, "work_function_eV": 4.32, "tensile_surface_stress_averaged_over_directions_N_per_m": 2.2, "outer_atoms_move_out_from_slab_middle_A": {"Sc": -0.06, "Zr": -0.04, "Ni": -0.24, "Si": 0.12}}, "ground_state": {"method": "r²SCAN", "program": "dft", "energy_above_hull_meV_per_atom": 11, "magnetic_order": "none"}, "run_times": {"this_property": ["The learned potential PET-OMat, first guess at the structure, which DFT may not use (11 atoms): 10 s on 4 vCPUs (Intel Xeon).", "The learned potential PET-OMat, screening and relaxations of candidate slabs, 3 runs (at most 112 atoms): from 41 s (1 face) to 3.6 min (13 faces) on 16 vCPUs, summing to 5.9 min.", "r²SCAN relaxation in a fixed cell, 3 runs (cell with vacuum, 5 steps): from 27 s (22 atoms, 60 k-points) to 73 s (55 atoms, 20 k-points) on 16 vCPUs (AMD EPYC), summing to 2.6 min.", "r²SCAN single point, 6 runs: from 25 s (22 atoms, 126 k-points, cell with vacuum) to 1.7 min (55 atoms, 48 k-points, cell with vacuum) on 16 vCPUs (AMD EPYC), summing to 5.2 min.", "Together these used 3.7 vCPU-hours.", "These runs were for 3 cuts of its faces together."]}}